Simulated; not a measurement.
{"formula": "SrCd2P2", "space_group": "P-3m1", "property": "electronic permittivity and Born charges", "method": {"name": "HSE06 perturbation theory, with the ions held, on the structure from r²SCAN", "program": "dft", "known_error": "In our tests of HSE06 on 19 crystals without moments, the electronic permittivity was typically 2% from the measured one, and at worst 35% too low."}, "notes": ["The indices and the reflectance, at normal incidence, hold well below the gap and above the vibrations, and the polarisability is by Clausius and Mossotti's relation. A single permittivity is a mean over directions, and the single index and the reflectance follow from the mean electronic permittivity. The principal indices are listed lowest first, and the birefringence is their spread.", "Tensors have x along a and y in the plane of a and b, and a Born tensor is that of the atom at its site's listed position, with a row for each direction of the field.", "The structure's stability wasn't tested in HSE06.", "The remaining notes are on the crystal's structure and ground state.", "The gap in r²SCAN is typically 20 to 30% too narrow, by our tests."], "caution": "Some of these results are doubtful; see the notes after them.", "structure": {"cell": {"a": 4.355, "c": 7.301}, "sites": [["Sr", "1a", 0, 0, 0], ["Cd", "2d", "1/3", "2/3", 0.3652], ["P", "2d", "1/3", "2/3", 0.7457]], "relaxed_in": "r²SCAN", "starting_structure": "a calculated one from the Materials Project"}, "values": {"electronic_permittivity": 9.15, "refractive_index": 3.02, "principal_refractive_indices": [2.946, 3.063, 3.063], "birefringence": 0.117, "reflectance_below_the_gap": 0.253, "electronic_polarisability_Å3_per_formula_unit": 20.9, "electronic_permittivity_tensor": [[9.38, 0, 0], [0, 9.38, 0], [0, 0, 8.68]], "born_charges_e": [{"site": "Sr", "mean": 2.64, "tensor": [[2.31, 0, 0], [0, 2.31, 0], [0, 0, 3.3]]}, {"site": "Cd", "mean": 1.96, "tensor": [[2.12, 0, 0], [0, 2.12, 0], [0, 0, 1.65]]}, {"site": "P", "mean": -3.28, "tensor": [[-3.27, 0, 0], [0, -3.27, 0], [0, 0, -3.3]]}]}, "ground_state": {"method": "r²SCAN", "program": "dft", "energy_above_hull_meV_per_atom": 0, "magnetic_order": "none"}, "notes_on_the_results": {"notes": ["Where the gap without exact exchange is narrow or closed, as it is here, HSE06's electronic permittivity can be far off."]}, "run_times": {"this_property": ["HSE06 single point (5 atoms, 75 k-points): 7 s on 16 vCPUs (Intel Xeon).", "HSE06 DFPT permittivity and Born charges with their ground state (5 atoms, 75 k-points, 600-point k-mesh for the field's response in a reduced basis, 1,568-point k-mesh for the sum of the electric susceptibility, 18-point k-mesh for the exact exchange in that response): 6.1 min on 16 vCPUs (Intel Xeon).", "Together these used 1.7 vCPU-hours."]}}